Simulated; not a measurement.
{"formula": "SrY4Au5", "space_group": "P4/mmm", "property": "Mössbauer parameters", "of": {"nucleus": "197Au"}, "method": {"name": "r²SCAN", "program": "dft", "known_error": "Those of linear gold(I) were 11 to 38% too small, and those of square-planar gold(III) up to 1.9 mm/s off, most of all where the measured one is near zero."}, "notes": ["Spin–orbit coupling is left out, which can move the gradients at and beside Au. In our tests it moved some heavy elements' by next to nothing, and Bi's in Bi₂Se₃ by over half.", "The line was fitted to shifts from −1.47 to +2.45 mm/s, so one outside that range may be further off."], "caution": "Some of these results are doubtful; see the notes after them.", "structure": {"cell": {"a": 3.623, "c": 18.208}, "sites": [["Sr", "1a", 0, 0, 0], ["Y", "2g", 0, 0, 0.2069], ["Y", "2g", 0, 0, 0.403], ["Au", "1d", 0.5, 0.5, 0.5], ["Au", "2h", 0.5, 0.5, 0.1201], ["Au", "2h", 0.5, 0.5, 0.3048]], "relaxed_in": "r²SCAN", "starting_structure": "a calculated one from the Alexandria database"}, "values": {"sites": {"Au1": {"isomer_shift_mm_per_s": null, "quadrupole_splitting_mm_per_s": 0.12, "Vzz_1e21_V_per_m2": 1.11, "asymmetry": 0, "Vzz_axis": "along c"}, "Au2": {"isomer_shift_mm_per_s": null, "quadrupole_splitting_mm_per_s": -0.16, "Vzz_1e21_V_per_m2": -1.5, "asymmetry": 0, "Vzz_axis": "along c (towards a neighbouring Au)"}, "Au3": {"isomer_shift_mm_per_s": null, "quadrupole_splitting_mm_per_s": -0.44, "Vzz_1e21_V_per_m2": -4.11, "asymmetry": 0, "Vzz_axis": "along c (towards a neighbouring Au)"}}}, "ground_state": {"method": "r²SCAN", "program": "dft", "energy_above_hull_meV_per_atom": 45, "magnetic_order": "none"}, "notes_on_the_results": {"notes": ["The parameters are for atoms at rest. Velocities are for the γ ray of 77.3 keV. The splitting has the sign of eQVzz, for the ground level's tabulated quadrupole moment Q of +547 mb (Stone, IAEA, INDC(NDS)-0833, 2021). A site's number counts its element's sites in the structure's order.", "At Au1 the isomer shift comes out as +5.97 mm/s.", "At Au1, a coarser mesh of k-points changes the quadrupole splitting by 0.01 mm/s.", "At Au2 the isomer shift comes out as +6.59 mm/s.", "At Au2, a coarser mesh of k-points changes the quadrupole splitting by 0.02 mm/s.", "At Au3 the isomer shift comes out as +5.71 mm/s.", "By Löwdin's projections in the DFT code, Au1's d orbitals hold 9.60 electrons, and dxy + dx²−y² − (dxz + dyz)/2 − dz² is 0.00, with z along the axis of Vzz; Au2's d orbitals hold 9.62 electrons, and dxy + dx²−y² − (dxz + dyz)/2 − dz² is 0.00, with z along the axis of Vzz; Au3's d orbitals hold 9.60 electrons, and dxy + dx²−y² − (dxz + dyz)/2 − dz² is 0.00, with z along the axis of Vzz. These counts move charge from anions to cations, so they compare only between sites with like neighbours, and to about 0.03 electron. A positive imbalance makes Vzz more positive, but uneven p orbitals, which aren't counted, often outweigh it.", "The isomer shift is against a source in Pt, from the density at the nucleus by a straight line that is fitted to the measured shifts of 12 sites. It misses those by nearly a fifth of their range, so the shift isn't given as a value."]}, "run_times": {"this_property": ["r²SCAN single point with electric field gradients (10 atoms, 1,734 k-points): 45 s on 4 vCPUs (Intel Xeon).", "r²SCAN single point with electric field gradients on a coarser k-mesh as a check (10 atoms, 784 k-points): 76 s on 4 vCPUs (Intel Xeon).", "r²SCAN single point (10 atoms, 392 k-points): 34 s on 4 vCPUs (AMD EPYC).", "Together these used 10 vCPU-minutes."]}}